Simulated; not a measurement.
{"formula": "Zn2PN3", "space_group": "Cmc2_1", "property": "core-level binding energy in X-ray photoemission", "of": {"line": "N 1s"}, "method": {"name": "HSE06 without the valence electrons' spin–orbit coupling, with a core electron taken out of one atom in a supercell of 72 atoms, and the valence electrons relaxed (ΔSCF)", "program": "dft", "known_error": "In our tests without moments, this calculation in HSE06 missed 25 measured lines of B to Ti by 0.45 eV on average, mostly on the low side."}, "notes": ["The hole leaves the supercell charged. The DFT code adds 0.45 eV for its periodic images, with the electrons' permittivity of 5.0 to 5.1 that it gives in r²SCAN.", "Counted from the valence band's top, an energy tells as much of that top as of the atom's charge, and a spectrum that is counted from the Fermi level would lie higher.", "The sites of N are numbered as the structure lists them, and a value without a site is the mean over its atoms.", "The energies are the calculation's own, with no measured line to set their scale. In the supercell, the DFT code's search for a lower state of the electrons was off. Satellites, vibrations and surfaces are left out.", "The remaining notes are on the crystal's structure and ground state.", "The gap in r²SCAN is typically 20 to 30% too narrow, by our tests."], "structure": {"cell": {"a": 9.329, "b": 5.448, "c": 4.931}, "sites": [["Zn", "8b", 0.165, 0.1593, 0], ["P", "4a", 0, 0.3401, 0.4871], ["N", "4a", 0, 0.3811, 0.8335], ["N", "8b", 0.1445, 0.1958, 0.4043]], "relaxed_in": "r²SCAN", "starting_structure": "a calculated one from the Materials Project"}, "values": {"binding_energy_from_the_valence_band_top_eV": 395.3, "binding_energy_from_the_valence_band_top_by_site_eV": {"N1": 396.0, "N2": 394.95}, "counted_from": "the valence band's top"}, "ground_state": {"method": "r²SCAN", "program": "dft", "energy_above_hull_meV_per_atom": 0, "magnetic_order": "none"}, "notes_on_the_results": {"notes": ["The same calculation in plain r²SCAN gives a mean of 396.44 eV. Part of that difference is the core's own, and alike in all of the element's crystals."]}, "run_times": {"this_property": ["HSE06 single point (12 atoms, 36 k-points): 13 s on 16 vCPUs (AMD EPYC).", "r²SCAN DFPT permittivity and Born charges with their ground state (12 atoms, 72 k-points, further k-points of its own for the field's response): 8 s on 16 vCPUs (AMD EPYC).", "pydefect, image-charge correction: 2 s on 4 vCPUs (AMD EPYC).", "HSE06 ΔSCF core-level binding energy from a ground state and a spin-polarised core-hole run, 2 runs (72 atoms, 6 k-points): 21 to 25 min each on 16 vCPUs (AMD EPYC).", "r²SCAN single point (12 atoms, 36 k-points): 5 s on 4 vCPUs (AMD EPYC).", "r²SCAN ΔSCF core-level binding energy from a ground state and a spin-polarised core-hole run, 2 runs (72 atoms, 6 k-points): 57 to 73 s each on 16 vCPUs (AMD EPYC).", "Together these used 13 vCPU-hours."]}}